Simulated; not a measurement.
{"formula": "BaZrO3", "space_group": "I4/mcm", "property": "point defect", "of": {"defect": "Al on Zr's site"}, "method": {"name": "r²SCAN supercell at one k-point, searched from several starting structures in PBEsol, relaxed in VASP, given its energies by single points in our DFT code, corrected for its size, and set against HSE06's band edges", "program": "VASP 6.6.1 for the supercells' structures, with our DFT code for their energies, our DFT code for the band edges and the permittivity, and pydefect 0.10.1 for the correction", "known_error": "Twenty-four acceptors' levels were 0.26 eV from measured ones on average, and mostly too deep, and localised holes were up to 0.8 eV too deep; formation energies were 0.5 eV off for Schottky and Frenkel pairs, nearly all in halides, and a like calculation of neutral oxygen vacancies was 0.8 eV off. All those tests but the oxygen vacancies' had VASP's energies for the supercells, and not our DFT code's. The cells weren't relaxed again in our DFT code, which would usually change the energies only slightly. A capture's relaxation and emission peak are more sensitive to that."}, "notes": ["The remaining notes are on the crystal's structure and ground state.", "The gap in r²SCAN is typically 20 to 30% too narrow, by our tests."], "structure": {"cell": {"a": 5.946, "c": 8.412}, "sites": [["Ba", "4b", 0, 0.5, 0.25], ["Zr", "4c", 0, 0, 0], ["O", "4a", 0, 0, 0.25], ["O", "8h", 0.2429, 0.7429, 0]], "relaxed_in": "r²SCAN", "starting_structure": "a calculated one from the Materials Project"}, "values": {"host_band_gap_eV": 4.7, "stable_charges": null, "transition_levels": [{"charges": "+2/+1", "above_valence_band_eV": null, "below_conduction_band_eV": null}, {"charges": "+1/0", "above_valence_band_eV": null, "below_conduction_band_eV": null}, {"charges": "0/-1", "above_valence_band_eV": 0.94, "below_conduction_band_eV": 3.76, "kind": "hole localised at the defect"}], "formation_energy_with_fermi_level_at_valence_band_top_eV": {"+3": null, "+2": null, "+1": null, "0": 1.83, "-1": 2.77}, "formation_energy_with_fermi_level_in_mid_gap_eV": 0.42, "growth_for_these_energies": {"favours_the_defect": "most", "chemical_potentials_from_elements_at_0_K_eV": {"Al": -7.15, "Zr": -10.06}, "in_equilibrium_with": ["O₂ gas at 1000 K and 1 bar", "solid Ba₄Zr₃O₁₀ from Alexandria", "solid Ba₃Al₄O₉ (structure by analogy)"]}, "unpaired_electrons": {"+2": null, "+1": null, "0": 1, "-1": 0}, "capture_of_a_carrier": {"charge_before": 0, "captures": "electron", "zero_phonon_line_eV": 3.76, "relaxation_energy_eV": 1.18, "mean_phonon_energy_meV": 51, "huang_rhys_factor": 23.0, "classical_barrier_to_nonradiative_capture_eV": 1.42, "emission_peak_if_radiative_eV": 2.58, "emission_width_at_300_K_eV": 0.66}}, "ground_state": {"method": "r²SCAN", "program": "our DFT code", "energy_above_hull_meV_per_atom": 0, "magnetic_order": "none"}, "notes_on_the_results": {"notes": ["Charges from +3 to −1 were calculated, in a supercell of 60 atoms whose images lie 10.3 Å apart. There, at one mean-value k-point, away from Γ, VASP relaxed 14 defect structures with PBEsol, and then, with r²SCAN, the best at each charge that the defect held. A relaxation stops, often at its first step in the second functional, once it is predicted to gain under 4 meV more in the first or 8 meV in the second, and that gain is counted. One that runs out of steps may have up to 50 meV left. The size correction (after Kumagai and Oba) uses a static permittivity of 53.", "Aligned by the mean electrostatic potential, HSE06's valence-band top lies 0.72 eV below r²SCAN's, and its conduction-band bottom 0.28 eV above r²SCAN's, whose gap is 3.69 eV with the supercell's settings. Unless it is said below, a deep level stays put while those edges move, so its depth changes by that edge's shift.", "The formation energies and levels are from single points in our DFT code with r²SCAN, at the same k-point, on the structures that VASP relaxed: the perfect cell's and the defect's at charges of +3, +2, +1, 0 and −1, and also as the trapped hole distorts it. The elements' energies are our DFT code's too, as the chemical potentials are. The structures, the spins, the orbitals that decide which states count and the relaxation that follows a capture are VASP's. So are r²SCAN's own gap and band edges above, and the energy by which the perfect crystal traps a carrier, which therefore compares only roughly with the energies here.", "The level (+1/0) isn't settled, since if the localised hole comes out too deep, it comes out too near the valence band. At the level (0/−1) the hole is localised on a single O (one with 1 Al, 4 Ba and 1 Zr neighbours). Its energy is taken from the orbital that it empties, in the distorted cell with that orbital filled, since r²SCAN would spread it out, and moves with the valence-band top from r²SCAN to HSE06.", "At a charge of −1, it has 6 O at 2.02 Å, where Zr had 6 O at 2.10 Å. At a charge of +1, it has 6 O at 1.84 to 2.06 Å, where Zr had 6 O at 2.10 Å, and lies 0.3 Å off the site, and 2 O atoms have moved 0.7 Å towards the defect's site. At a charge of +2, with one unpaired electron and 60% of the atoms' spin on four O, it has 6 O at 1.82 to 2.01 Å, where Zr had 6 O at 2.10 Å, and lies 0.3 Å off the site, and 2 O atoms have moved 0.7 to 0.8 Å towards the defect's site. At a charge of 0 the defect has the localised hole. 67% of its orbital is on one O, with 18% in all on two more O nearby. The first O's bond to Al, of 2.02 Å, shortens by 0.07 Å, its bond to Zr, of 2.12 Å, lengthens by 0.30 Å, and its 4 bonds to Ba, of 2.91 Å, lengthen by 0.06 Å.", "At a charge of 0 the defect can capture an electron from the conduction-band bottom, which frees 3.76 eV. The atoms then move, by 2.7 amu^½ Å in mass-weighted distance, and give 1.18 eV to phonons, so the emission peaks at 2.58 eV. Of that relaxation, 0.42 eV is the correction for the cell's size, mostly for the ions' polarisation beyond it. The motion and its forces are only those within the cell. By the forces that set off that motion, the phonons' mean energy is 51 meV, and so the Huang–Rhys factor is 23. That makes the band 0.58 eV wide at half its height in the cold, and 0.66 eV at 300 K. The two states' parabolas cross 1.4 eV up, which is the classical barrier to capture without light. Any error in HSE06's gap passes into these energies. Stiff modes rule the phonons' mean energy, so the Huang–Rhys factor is a lower bound. In our tests in GaN, this method's emission peaks were 0.15 to 0.9 eV too low.", "By this method a hole also traps itself in the perfect crystal, by 0.36 eV, so no more than the rest of its depth binds it to the defect.", "O₂ is taken as no richer than at 1000 K and 1 bar, and all else is at 0 K. With the Fermi level less than 1.93 eV below the conduction-band bottom its energy is below zero, so it would form until it had pushed the Fermi level back.", "At a charge of +3, where it isn't stable, the last carriers may be the band's own, which only so small a cell holds near the defect. The charges +1 and 0 are stable by 0.05 eV at most, which is within this method's error, so they may not all be stable. This Al has no valence electron left to give once the defect's charge is −1, so at +1 the further holes are on the host's atoms, some of which may have formed a new bond. Only the nearest neighbours are listed, so longer bonds may be left out. HSE06 often makes so wide a gap too narrow, by a few tenths of an eV or, in the widest, by over 2 eV, so levels may lie further from one edge or both than is given, and one just inside the true gap may be missed. The edges' error also passes into the formation energies of charged states, and of those with a shallow or localised carrier.", "With two or more holes, this defect may have a lower structure than the search found, since two O atoms can then bond, and not every pair was tried. So the values that this is likeliest to change aren't given, and the others are for the structures that were found."]}, "run_times": {"this_property": ["Our DFT code, r²SCAN single point, 9 runs: from 7 s (10 atoms, 75 k-points) to 41 s (60 atoms, 1 k-point, spin-polarised, charged cell) on 4 vCPUs, summing to 3.2 min.", "Our DFT code, HSE06 single point (10 atoms, 75 k-points): 12 s on 16 vCPUs (AMD EPYC).", "Our DFT code, r²SCAN single point with band energies, 2 runs (10 atoms, 5×5×5 k-mesh): 5 s (bands at 4 k-points) and 11 s (bands at 16 k-points) on 4 vCPUs.", "Our DFT code, r²SCAN DFPT Γ-point phonons, permittivity and Born charges with their ground state (10 atoms, 75 k-points, further k-points of its own for the field's response): 11 s on 16 vCPUs (AMD EPYC).", "pydefect, finite-size charge corrections, 22 runs: 2 to 3 s each on 4 vCPUs, summing to 52 s.", "Its runs, timed or not, include those on the perfect crystal, and any on an element, but not those behind its hull of competing phases."]}}